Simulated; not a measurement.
{"formula": "Ba2YTaO6", "space_group": "Fm-3m", "property": "relaxed structure and ground state", "method": {"name": "B3LYP", "program": "dft", "in_general": "The crystal is relaxed with density functional theory in a plane-wave PAW code, using B3LYP, a hybrid functional that was fitted to molecules, with a fifth of exact exchange, with spin. DFT starts from a learned potential's guess (PET-MAD or PET-OMat) where that lies near the starting structure, and from the starting structure too where the guess goes far. A few collinear magnetic orders are tried wherever a moment survives, and the relaxation keeps the starting symmetry unless such an order lowers it. All this is at 0 K, for perfectly ordered crystals, without zero-point energy, spin–orbit coupling, a Hubbard U or long-range dispersion forces. Here r²SCAN relaxes each crystal first and searches its magnetic orders. B3LYP then relaxes it again on a coarser k-mesh, and its energy is corrected to the usual mesh by the change that r²SCAN shows between the two. In HSE06, where we tested it, that leaves an error of about 2 meV per atom in an insulator, and up to 20 in a metal. Where both functionals give a crystal no moments and a gap of over 0.15 eV, and r²SCAN shows that the coarser mesh displaces its structure, that is corrected in the same way."}, "values": {"volume_Å3_per_atom": 15.48, "density_g_per_cm3": 6.87, "formation_energy_eV_per_atom": -3.472, "band_gap_eV": 5.3, "least_direct_gap_eV": 5.3, "magnetic_order": "none"}, "structure": {"cell": {"a": 8.523}, "sites": [["Ba", "8c", 0.25, 0.25, 0.25], ["Y", "4a", 0, 0, 0], ["Ta", "4b", 0.5, 0.5, 0.5], ["O", "24e", 0.2646, 0, 0]], "relaxed_in": "B3LYP", "starting_structure": "a calculated one from the Materials Project", "before_relaxation": {"space_group": "Fm-3m", "cell": {"a": 8.545}, "sites": [["Ba", "8c", 0.25, 0.25, 0.25], ["Y", "4a", 0, 0, 0], ["Ta", "4b", 0.5, 0.5, 0.5], ["O", "24e", 0.2644, 0, 0]]}}, "notes_on_the_results": {"notes": ["Relaxed Ba₂YTaO₆: space group Fm-3m, 10 atoms in the primitive cell, 15.48 Å³ per atom, 6.87 g/cm³", "Neighbours: Ba has 12 O at 3.02 Å [BaO₁₂ cuboctahedron]. Y has 6 O at 2.26 Å [YO₆ octahedron]. Ta has 6 O at 2.01 Å [TaO₆ octahedron]. O has 1 Ta at 2.01 Å, 1 Y at 2.26 Å and 4 Ba at 3.02 Å. The shortest Ba–Y distance is 3.69 Å and Ba–Ta 3.69 Å.", "Formation energy: −3.472 eV per atom, from bcc Ba (space group Im-3m), hcp Y (space group P6_3/mmc, antiferromagnetic in the lowest state that our search found in B3LYP, unlike the real metal), bcc Ta (space group Im-3m) and O₂ molecules.", "Magnetism: no moments.", "r²SCAN had relaxed the crystal to 15.13 Å³ per atom.", "Band gap (B3LYP): 5.30 eV, direct, at Γ. On this structure r²SCAN's gap is 3.95 eV, and direct."]}, "run_times": {"this_calculation": ["The learned potential PET-MAD, first guess at the structure, which DFT may not use (10 atoms): 11 s on 4 vCPUs (Intel Xeon).", "r²SCAN single point, 4 runs (10 atoms): from 4 s (6×6×6 k-mesh) to 11 s (7×7×7 k-mesh) on 4 vCPUs, summing to 25 s.", "r²SCAN relaxation (10 atoms, 4×4×4 k-mesh, 4 steps): 11 s on 4 vCPUs (Intel Xeon).", "B3LYP relaxation (10 atoms, 3×3×3 k-mesh, 6 steps): 15 s on 16 vCPUs (AMD EPYC).", "r²SCAN single point with band energies, 2 runs (10 atoms, 4×4×4 k-mesh): 3 s (bands at 2 k-points) and 5 s (bands at 32 k-points) on 4 vCPUs (AMD EPYC).", "B3LYP single point (10 atoms, 3×3×3 k-mesh): 5 s on 16 vCPUs (AMD EPYC).", "Together these used 9.0 vCPU-minutes."]}}